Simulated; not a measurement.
{"molecule": "LaCl3(OMe2)", "what": "The cross section and rate for the ionisation of trichloro(dimethyl ether)lanthanum by electrons, with its polarisability, in the gas", "formula": "C2H6Cl3LaO", "ligands": {"OMe2": "dimethyl ether"}, "about": "Each species is calculated as one molecule in vacuum, in its lowest form found. Molecules are chosen to fill series, and some have never been made.", "series": ["The ions of MCl3(OMe2), in the gas", "The ions of LaCl3L (L neutral), in the gas"], "method": {"structure": "The lowest form found of the neutral, a singlet, from starts that the learned potential OrbMol-v2 proposed. It was relaxed in ωB97X-D3(BJ), in PySCF.", "cross_section": "The binary-encounter-Bethe (BEB) model of Kim and Rudd (Phys. Rev. A 50, 3954), a formula with no fitted constant, on the binding and kinetic energies of Hartree–Fock orbitals from PySCF 2.15.1. Those are in def2-TZVP. The level with the largest share (95%) of the orbital that ωB97X-D3(BJ)'s ion lacks is moved to ωB97M-V's vertical ionisation energy, as is any that lies above that, and the others keep Hartree–Fock's energies, which are often too deep. The rates depend strongly on those levels, so they're rougher than the peak. It's the total over all the ions that a collision gives, but leaves out excitation followed by autoionisation. Orbitals of like energies are listed together. Atoms beyond Ne have that basis uncontracted, and SBKJC core potentials, after Huo and Kim (Chem. Phys. Lett. 319, 576). Ionisation from those cores is left out.", "on_G₀W₀'s_levels": "The same sum, on ωB97X-D3(BJ)'s orbitals in that basis, with their binding energies from PySCF's G₀W₀ (density-fitted, by analytic continuation), and with no level moved. Each estimates a band of the photoelectron spectrum, without spin–orbit coupling, though beyond about 20 eV a real band often breaks up into satellites. Levels that DFT puts deeper than 40 eV only keep DFT's energies, and are marked so. A level's make-up is Löwdin's, in the free atoms' orbitals.", "dipole_and_polarisability": "ωB97M-V without its VV10 term, in PySCF, with all electrons in x2c-TZVPPall and diffuse functions. The polarisability is the electronic part alone, from the dipole in small static fields."}, "checks_against_measurements": ["On 1 measured peak cross section of a transition metal's compound, BEB on Hartree–Fock's levels is off by 0.30 Å² (2.0%), but that is too few to judge. BEB on G₀W₀'s levels is off by 9.7%.", "The rates, and the cross sections away from the peak, aren't checked.", "On 23 measured first photoelectron bands of transition metals' compounds (mostly closed shells), G₀W₀ is off by a mean of 0.25 eV (2.6%) and at most 0.7 eV, which passes the limit of 5% that was set beforehand. Their deeper levels aren't checked.", "On 16 measured polarisabilities (of hydrides, halides, three metallocenes and OsO4), ωB97M-V is off by a mean of 0.31 Å³ (3.6%), which passes the limit of 6% that was set beforehand, as do its trends. It had no case like this one, so this counts as unchecked."], "vertical_ionisation_energy_eV": {"ωB97M-V": 10.76, "PBE0-D3(BJ)": 10.13, "r²SCAN-D4": 9.8, "B2GP-PLYP-D3(BJ)": 10.48, "CCSD(T)": 10.78}, "Hartree–Fock_orbitals_[binding_eV,kinetic_eV,electrons]": [[11.6, 23.3, 6, "moved to the ionisation energy"], [11.9, 21.8, 6], [12.5, 22.5, 4], [12.7, 23.1, 2], [13.9, 50.7, 2], [15.4, 44.6, 2], [16.0, 32.9, 2], [16.6, 28.3, 2], [19.2, 43.7, 2], [19.7, 38.1, 4], [25.4, 42.0, 2], [26.6, 21.1, 4], [28.0, 15.2, 2], [28.1, 40.4, 2], [28.9, 24.8, 2], [30.1, 17.8, 4], [39.7, 68.1, 2], [49.6, 17.0, 2], [308.3, 436.0, 4], [561.9, 794.4, 2]], "BEB_cross_section_Å²": {"12 eV": 0.525, "15 eV": 3.38, "20 eV": 8.11, "30 eV": 14.5, "50 eV": 20.1, "70 eV": 21.2, "100 eV": 20.5, "200 eV": 16.1, "500 eV": 9.36, "1000 eV": 5.65}, "its_peak": {"eV": 72, "Å²": 21.2}, "BEB_rate_coefficient_for_Maxwellian_electrons_m³_per_s": {"kT = 2 eV": {"value": 4.6e-16, "with_the_methods'_highest_and_lowest_ionisation_energies": [4.6e-16, 6.8e-16]}, "kT = 3 eV": {"value": 4.2e-15, "with_the_methods'_highest_and_lowest_ionisation_energies": [4.1e-15, 5.3e-15]}, "kT = 5 eV": {"value": 2.8e-14, "with_the_methods'_highest_and_lowest_ionisation_energies": [2.8e-14, 3.3e-14]}, "kT = 10 eV": {"value": 1.5e-13, "with_the_methods'_highest_and_lowest_ionisation_energies": [1.5e-13, 1.6e-13]}}, "on_G₀W₀'s_levels": {"G₀W₀_levels_[binding_eV,kinetic_eV,electrons,make-up]": [[10.9, 23.3, 8, "97% Cl 3p"], [11.2, 22.1, 4, "90% Cl 3p"], [11.7, 22.8, 6, "85% Cl 3p"], [12.5, 53.5, 2, "60% O 2p, 22% H 1s"], [14.3, 47.4, 2, "40% O 2p, 28% C 2p"], [15.3, 33.1, 2, "55% C 2p, 35% H 1s"], [15.8, 28.8, 2, "60% C 2p, 36% H 1s"], [18.0, 44.8, 2, "39% C 2p, 36% O 2p"], [18.1, 36.2, 4, "42% C 2p, 32% O 2p"], [22.8, 18.8, 4, "76% Cl 3s"], [22.9, 43.4, 2, "35% H 1s, 35% C 2s"], [23.4, 14.9, 2, "87% Cl 3s"], [25.2, 42.3, 2, "46% C 2s, 27% H 1s"], [26.6, 25.2, 2, "94% La 5p"], [26.9, 20.3, 4, "78% La 5p"], [34.0, 68.0, 2, "61% O 2s"], [44.8, 17.2, 2, "98% La 5s", "DFT's"], [282.2, 435.6, 4, "99% C 1s", "DFT's"], [525.5, 793.8, 2, "100% O 1s", "DFT's"]], "BEB_cross_section_Å²": {"12 eV": 0.801, "15 eV": 4.19, "20 eV": 9.45, "30 eV": 16.7, "50 eV": 22.5, "70 eV": 23.5, "100 eV": 22.6, "200 eV": 17.6, "500 eV": 10.2, "1000 eV": 6.12}, "its_peak": {"eV": 70, "Å²": 23.5}, "BEB_rate_coefficient_for_Maxwellian_electrons_m³_per_s": {"kT = 2 eV": 5.8e-16, "kT = 3 eV": 5.1e-15, "kT = 5 eV": 3.3e-14, "kT = 10 eV": 1.7e-13}, "agreement": "Its first level, at 10.87 eV, is 1% above ωB97M-V's vertical ionisation energy without its spin–orbit shift. Its peak is 11% above that on Hartree–Fock's levels, and its rate at kT = 3 eV is 22% above theirs."}, "in_ωB97M-V": {"dipole_moment_D": 4.86, "mean_polarisability_Å³": 17.6}, "atoms_in_ωB97X-D3(BJ)_Å": "La 0.000 0.000 0.000; Cl -0.500 0.028 -2.575; Cl 2.506 0.153 0.757; Cl -2.024 0.351 1.632; C 0.860 -3.131 -0.881; O -0.169 -2.462 -0.138; C -1.478 -3.019 -0.330; H 0.643 -3.074 -1.960; H 0.929 -4.180 -0.555; H 1.806 -2.616 -0.659; H -1.487 -4.066 0.012; H -2.173 -2.425 0.281; H -1.760 -2.959 -1.393", "run_times": ["ωB97X-D3(BJ) relaxations of a neutral species, with its vibrations, and its single points in four functionals and with spin–orbit coupling, and its ions at that structure, its Hartree–Fock orbitals and its dipole in small fields, in PySCF (13 atoms): 1,041 s on 8 vCPUs (AMD EPYC).", "ωB97X-D3(BJ) single points of a neutral and its cation, with the neutral's Hartree–Fock orbitals and G0W0 levels, in PySCF (13 atoms): 171 s on 8 vCPUs (Intel Xeon)."]}